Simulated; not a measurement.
{"material": "amorphous Ti₆₄Si₃₆ oxide", "nominal_atomic_percent": {"O": 66.67, "Si": 12.0, "Ti": 21.33}, "how_its_cells_were_made": "The learned potential PET-MAD-S 1.6 cooled 6 melts of about 100 atoms (starting temperature 3400 to 3900 K) at 76 to 87 K/ps, with its pressure corrected to DFT's, to 45% of their starting temperature, and then to 300 K in a few ps. VASP, in r²SCAN+rVV10 without spin, then relaxed each glass's atoms and volume at 0 K. Springs kept the hot anions from pairing. So fast a quench leaves more disorder than a real glass has, and the composition may really crystallise or unmix.", "cell": "Number 6 of 6. One cell's values scatter about the glass's.", "atoms_in_the_cell": {"O": 68, "Si": 12, "Ti": 22}, "structure": {"method": "A learned potential's quench, last relaxed in r²SCAN+rVV10 by our DFT code.", "cubic_cell_side_angstrom": 10.929, "positions_angstrom": {"O": [[2.28, 9.65, 7.38], [8.12, 7.3, 2.2], [6.57, 5.58, 5.23], [6.79, 7.38, 10.57], [4.02, 5.23, 5.32], [9.25, 2.69, 9.48], [0.69, 4.27, 0.7], [1.67, 5.31, 7.47], [0.13, 10.71, 8.3], [9.02, 6.89, 5.68], [0.98, 10.91, 2.52], [5.61, 0.89, 3.56], [8.35, 5.31, 0.61], [4.04, 10.31, 2.14], [1.56, 5.68, 4.08], [1.11, 2.61, 9.49], [7.29, 9.0, 5.6], [0.58, 2.61, 3.38], [2.94, 8.27, 3.13], [6.09, 9.85, 0.7], [9.77, 1.77, 7.15], [8.8, 9.79, 1.52], [4.63, 2.53, 8.88], [10.88, 7.33, 7.77], [7.1, 1.8, 7.95], [9.16, 8.84, 3.97], [2.86, 1.06, 4.04], [4.92, 7.37, 1.54], [2.52, 7.46, 8.66], [2.29, 6.39, 0.98], [4.44, 9.81, 4.68], [10.11, 9.58, 6.02], [8.17, 4.08, 6.86], [2.95, 7.28, 5.67], [4.75, 8.35, 6.97], [9.47, 5.07, 3.0], [7.53, 0.88, 5.22], [4.09, 5.19, 2.76], [0.66, 6.05, 9.83], [5.03, 1.89, 0.71], [5.93, 2.96, 5.11], [4.36, 8.46, 10.18], [3.76, 1.16, 6.52], [7.41, 1.16, 2.07], [1.76, 9.71, 4.96], [5.07, 7.34, 4.21], [1.14, 1.12, 6.07], [6.68, 9.4, 3.16], [10.86, 4.27, 5.58], [6.6, 9.44, 9.12], [9.96, 1.64, 1.67], [10.55, 6.65, 1.24], [5.34, 5.19, 10.8], [6.41, 6.76, 7.36], [8.6, 6.26, 8.82], [2.54, 3.24, 5.53], [9.88, 8.65, 9.76], [10.22, 0.32, 10.41], [1.66, 1.91, 1.02], [5.91, 10.59, 6.81], [7.54, 1.07, 10.44], [8.72, 2.82, 4.48], [3.15, 3.87, 10.87], [1.47, 9.54, 10.22], [6.5, 3.74, 2.83], [6.86, 3.65, 9.84], [4.05, 10.75, 8.92], [8.52, 8.49, 7.52]], "Si": [[1.67, 3.17, 0.0], [10.9, 9.92, 9.74], [8.2, 8.84, 2.7], [2.58, 1.65, 5.52], [8.92, 8.55, 5.58], [9.13, 6.1, 1.82], [0.83, 5.88, 0.49], [7.67, 2.3, 9.41], [1.24, 6.54, 8.41], [0.57, 1.52, 2.16], [5.93, 8.77, 10.44], [9.46, 7.64, 8.54]], "Ti": [[4.86, 8.64, 2.81], [3.27, 9.03, 5.93], [7.25, 5.67, 10.22], [6.24, 10.54, 4.91], [5.02, 6.7, 5.94], [7.87, 5.82, 6.61], [2.97, 9.16, 9.22], [8.24, 2.27, 6.42], [5.51, 4.42, 4.24], [5.61, 0.47, 1.66], [0.72, 10.34, 6.47], [10.22, 3.75, 4.0], [4.9, 0.95, 7.89], [4.05, 5.84, 1.05], [7.05, 2.21, 3.65], [6.55, 8.87, 7.42], [1.67, 4.78, 5.74], [2.51, 10.36, 3.32], [4.92, 3.26, 10.43], [8.75, 0.56, 0.87], [3.08, 6.54, 3.83], [10.59, 1.67, 8.86]]}}, "density": {"method": "The volume that VASP's r²SCAN+rVV10 gave after the learned potential's quench.", "known_error": "It was 4% from the measured density (root mean square) in 45 oxide glasses and dense films.", "g_per_cm3": 3.15}, "thermal_conductivity": {"method": "Calculated by the harmonic theory of Allen and Feldman, in r²SCAN+rVV10 without spin, by our plane-wave PAW DFT code. That relaxed the cell's atoms again at its volume, to 0.003 eV/Å, and found its force constants by perturbation theory, at 500 eV and Γ. They were interpolated to 4×4×4 wavevectors, with the long-ranged forces of the Born charges. A mode's diffusivity sums its couplings to the others by the heat flux, and we gave that sum's delta function a Gaussian's standard deviation of 1.3 meV, which is four spacings of the lower half of the modes. The modes have Bose–Einstein statistics, and the structure is frozen at every temperature. Anharmonicity, the long free paths of sound waves, any electrons' heat and a film's interfaces are left out.", "known_error": "It usually reads low, and it failed its check on films. For about 55 bulk oxide glasses at room temperature, it gave a median 0.8 of the measured value, and 0.65 to 1.1 for eight in ten. About a quarter of those were measured as diffusivities, which we multiplied by our own heat capacities. For 19 oxide and nitride films the median was 0.8 too, but that range was 0.5 to 1.6, and it predicted the changes between one laboratory's films no better than assuming none. In–Zn and In–Ga–Zn oxides read 0.45 to 0.75, and no oxide of Hf or Zr could be checked. Other temperatures are nearly unchecked, and the cold values can be much lower still, as Si₃N₄'s was at 100 K.", "at_300_k_w_per_m_k": 0.981, "along_x_y_and_z_at_300_k_w_per_m_k": [0.998, 1.02, 0.922], "by_temperature_w_per_m_k": {"100 K": 0.452, "150 K": 0.65, "200 K": 0.794, "250 K": 0.901, "300 K": 0.981, "400 K": 1.09, "500 K": 1.15, "600 K": 1.19}}, "dielectric_response": {"method": "Perturbation theory in r²SCAN+rVV10 by our DFT code, on a shifted 2×2×2 mesh, with the ions' part from the harmonic modes at Γ. One soft mode can dominate that part in a cell.", "known_error": "These weren't themselves checked against measurements. In 356 oxide cells both constants were a median 2% above those of a method in VASP, whose static constant erred by about 25% against measured oxides. That one was 1.6 to 1.8 times too high for five of nine films with much La or Zr, and only 0.4 to 0.6 of the four highest measured constants, those of Nb₂O₅, SrTa₂O₆, LaLuO₃ and a bismuth borate.", "electronic_dielectric_constant": 3.85, "static_dielectric_constant": 13.5, "mean_born_charges_e": {"O": -2.18, "Si": 3.93, "Ti": 4.6}}, "run_times": ["r²SCAN+rVV10 relaxation, perturbation theory with a field and Allen–Feldman sums in our DFT code (102 atoms): 551 s on 16 vCPUs (AMD EPYC)."]}